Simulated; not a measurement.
{"formula": "NaBaP", "space_group": "P-62m", "property": "second-order optical susceptibility", "method": {"name": "r²SCAN perturbation theory to third order, for the electrons at low frequency with the ions held, on the structure from r²SCAN+rVV10", "program": "The DFT code, with our own scripts for the figures over directions", "known_error": "In our tests on CdTe, ZnGeP₂, GaAs and ZnO, whose gaps in r²SCAN are under 1.5 eV, the largest entries were 1.2, 1.2, 1.35 and 3.2 times those measured with infrared light (ZnO's by Zu et al., arXiv:2304.14532), and a smaller entry was far rougher."}, "notes": ["The response has local fields but no excitons, and keeps r²SCAN's own gap, which is about 1.2 eV on its k-mesh, though a mesh can miss the band edges.", "d is half of χ⁽²⁾, in Voigt's notation with x along a and z along c. Symmetry, and Kleinman's at low frequency, gives the entries that aren't listed, and all change sign in the inverted crystal.", "A powder's d is Kurtz and Perry's root mean square over orientations, which ignores phase matching. The largest d is a size, without its sign.", "The remaining notes are on the crystal's structure and ground state.", "The gap in r²SCAN+rVV10 is typically 20 to 30% too narrow, by our tests."], "structure": {"cell": {"a": 7.902, "c": 4.67}, "sites": [["Na", "3f", 0.2417, 0, 0], ["Ba", "3g", 0.5859, 0, 0.5], ["P", "1b", 0, 0, 0.5], ["P", "2c", "1/3", "2/3", 0]], "relaxed_in": "r²SCAN+rVV10", "starting_structure": "a measured one from the Crystallography Open Database"}, "values": {"powder_d_pm_per_V": 26.5, "largest_d_with_pump_and_harmonic_polarised_alike_pm_per_V": 38.4, "light_polarised_for_that_d": "along a", "d_pm_per_V": {"d11": 38.4}, "refractive_indices_for_light_polarised": {"across c": 2.696, "along c": 2.72}, "miller_ratio_pm_per_V": 0.105}, "ground_state": {"method": "r²SCAN+rVV10", "program": "dft", "energy_above_hull_meV_per_atom": 0, "magnetic_order": "none"}, "notes_on_the_results": {"notes": ["Miller's ratio is the powder's d over the cube of the mean linear susceptibility. The run bounds its own numerical error at 0.03 pm/V in an entry of d."]}, "run_times": {"this_property": ["r²SCAN DFPT Raman tensors and χ⁽²⁾ with their ground state (9 atoms, 45 k-points, 588-point k-mesh for the density and further k-points of its own for the field's response): 2.3 min on 16 vCPUs (AMD EPYC)."]}}